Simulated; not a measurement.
{"formula": "Cr21Fe2C6", "space_group": "Fm-3m", "property": "Bader charges", "method": {"name": "r²SCAN, with Bader's analysis of the density", "program": "our DFT code", "known_error": "In our tests on over 100 crystals, our DFT code's and VASP's mean charges of an element differed by 0.01 e in the median, and by about 0.3 e at most, in perchlorates, where our DFT code's match a calculation with all the electrons."}, "notes": ["Sites are numbered by element in the order of the structure's list, and are given only where an element's atoms differ by 0.05 e or more.", "A Bader charge is not an oxidation state: in a salt it's usually smaller, and in an alloy it also counts how the atoms share the space.", "Our own script averages the atoms' charges, and gives any maximum of the density on a bond between two like atoms of a non-metal or metalloid to those atoms.", "Electrons between the atoms, as in an electride, count as an atom's unless the density has a maximum there.", "The remaining notes are on the crystal's structure and ground state.", "r²SCAN puts the magnetic metals Cr, Fe and Co too low in energy beside many of their compounds, so one that has been made can seem unstable, most of all where that element is among its competing phases.", "r²SCAN can give a metal moments that are too large, or that the real one lacks, and can choose the wrong order."], "values": {"mean_charges_e": {"Cr": 0.48, "Fe": 0.0, "C": -1.69}, "charges_of_unlike_sites_e": {"Cr1": 0.36, "Cr2": 0.67, "Cr3": 0.37}, "mean_basin_volumes_Å3": {"Cr": 10.1, "Fe": 12.3, "C": 9.5}}, "structure": {"cell": {"a": 10.558}, "sites": [["Cr", "4a", 0, 0, 0], ["Cr", "32f", 0.3818, 0.3818, 0.3818], ["Cr", "48h", 0, 0.1696, 0.1696], ["Fe", "8c", 0.25, 0.25, 0.25], ["C", "24e", 0.2755, 0, 0]], "relaxed_in": "r²SCAN", "starting_structure": "a calculated one from the Materials Project"}, "ground_state": {"method": "r²SCAN", "program": "our DFT code", "energy_above_hull_meV_per_atom": 119, "magnetic_order": "ferrimagnetic"}, "run_times": {"this_property": ["Our DFT code, r²SCAN single point with Bader charges (29 atoms, 7×7×7 k-mesh, spin-polarised): 1.8 min on 16 vCPUs (Intel Xeon)."]}}